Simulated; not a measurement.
{"formula": "Li10N3Br", "space_group": "P-6m2", "property": "surface energy and band edges", "of": {"face": "(1 0 -1 1)", "terminations": ["half a plane of Li, with Li at 0.38 Å beneath it as cut", "half a plane of Li, with 2 Li at 0.70 Å and N at 0.79 Å beneath it as cut"]}, "method": {"name": "r²SCAN on a slab", "program": "dft"}, "notes": ["The cut leaves half of one plane on each side, and a face that ends in a whole plane can have very different values.", "The cut breaks 9.1 Li–N (1.92 to 1.96 Å) and 5.5 Li–Br (2.88 Å) bonds per nm², besides 5.5 Li–Br (3.42 Å) contacts, for the two new faces together.", "The slab's two sides differ, so its energy and stress are their means, and any pair of numbers is in the order of the terminations.", "The slab is bare and stoichiometric. A learned potential (PET-OMat) chose its cut.", "The remaining notes are on the crystal's structure and ground state.", "The gap in r²SCAN is typically 20 to 30% too narrow, by our tests."], "caution": "Some of these results are doubtful; see the notes after them.", "structure": {"cell": {"a": 7.363, "c": 3.846}, "sites": [["Li", "1a", 0, 0, 0], ["Li", "3j", 0.1653, 0.8347, 0], ["Li", "3j", 0.5547, 0.4453, 0], ["Li", "3k", 0.8415, 0.1585, 0.5], ["N", "3j", 0.8419, 0.1581, 0], ["Br", "1d", "1/3", "2/3", 0.5]], "relaxed_in": "r²SCAN", "starting_structure": "a calculated one from the Materials Project", "slab": {"atoms": 168, "thickness_A": 19.8, "surface_cell": {"a": 8.31, "b": 13.32, "gamma": 82.3}}}, "values": {"mean_surface_energy_J_per_m2": null, "ionisation_energy_eV": null, "electron_affinity_eV": null}, "ground_state": {"method": "r²SCAN", "program": "dft", "energy_above_hull_meV_per_atom": 0, "magnetic_order": "none"}, "notes_on_the_results": {"notes": ["Those differ slightly, which adds to the error of any difference between the runs, and can by itself fail a check.", "As cut, the slab has an electric field inside, from a polar cut or from charge that passes between its sides, and it wasn't relaxed. Another termination of this face needn't have one. Such a field tilts a slab's levels, and makes its energy depend on its thickness. So its figures are unreliable, and none is given as a value."], "on_the_method": {"known_error": "None applies, since it gives no value."}}, "run_times": {"this_property": ["The learned potential PET-OMat, first guess at the structure, which DFT may not use (14 atoms): 9 s on 4 vCPUs (Intel Xeon).", "The learned potential PET-OMat, screening and relaxations of candidate slabs, 6 runs (at most 128 atoms): from 87 s (1 face) to 6.9 min (10 faces) on 16 vCPUs, summing to 17 min.", "r²SCAN single point (42 atoms, 18 k-points, cell with vacuum): 95 s on 4 vCPUs (Intel Xeon).", "r²SCAN single point (42 atoms, 120 k-points, cell with vacuum): 66 s on 16 vCPUs (AMD EPYC).", "r²SCAN single point, 8 runs: from 6 s (14 atoms, 63 k-points) to 25 s (28 atoms, 48 k-points) on 4 vCPUs (Intel Xeon), summing to 1.9 min.", "r²SCAN single point, 26 runs: from 7 s (14 atoms, 1,088 k-points) to 4.5 min (168 atoms, 35 k-points, cell with vacuum) on 16 vCPUs, summing to 27 min.", "r²SCAN single point with band energies (14 atoms, 54 k-points, bands at 1 k-point): 6 s on 4 vCPUs (Intel Xeon).", "HSE06 single point (14 atoms, 54 k-points): 8 s on 16 vCPUs (AMD EPYC).", "Together these used 12 vCPU-hours.", "These runs were for 10 cuts of its faces together."]}}